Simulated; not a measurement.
{"material": "amorphous SiO₂/largely crystalline HfO₂ with an oxide layer of 75% Mg and 25% Zr", "family": "dipole layers between amorphous silica and largely crystalline hafnia", "design": {"dopant": "Zr", "codopant": "Mg", "share": 75}, "added_cations_1e14_per_cm2": {"Mg": 5.44, "Zr": 1.81}, "method": "Learned potentials made this structure. NEP89 quenched the two films, and PET-MAD relaxed them, and then, with every mass set to 25 u, melted the middle of the stack at 5000 K, held it at 3200 K for 4.5 ps, cooled it to 1400 K in 9 ps and then to 100 K, and relaxed it. r²SCAN at 500 eV (PAW, Γ point, dipole correction) then relaxed it for up to 12 steps, towards 0.12 eV/Å. Atoms tagged 0 stayed where the potentials put them, and those tagged 2 moved as one body. The undoped stacks' and crystalline oxides' values were calculated beforehand in the DFT code, with the same PAW files. A threshold shift is the vacuum step of a blank, which is the same stack with a layer of HfO₂, less this stack's.", "check_against_measurements": "This method missed its check: for six elements, differences between mean shifts were 0.32 V off, where 0.25 was allowed and predicting no change gives 0.44. That supports a large change's direction, and not its size. The other quantities are unchecked. No measured shift was compared for Zr.", "limits": "There is no silicon channel, gate metal or fixed charge, and the layer was put at the interface by hand. The potentials have no explicit long-range electrostatics. PET-MAD's energies favour large dipoles more than r²SCAN's do, so it probably exaggerates differences between layers. The slab's free faces can set its gap. The melt's height is fixed by an assumed volume for each oxide, which the added thickness mostly repeats.", "note": "This is one small glass. Its step scatters from glass to glass by 0.6 to 1.2 V, depending on the layer, so only the mean of many is a prediction. A state's shares are as the DFT code divides it among the atoms, and another division would give other shares.", "zero_of_the_shifts": "The blank only adds HfO₂ to HfO₂, which should shift nothing, yet its vacuum step lies 0.26 ± 0.05 V from that of the stack with no layer, for an unknown cause. So the zero of these shifts is unsure by about that much, and those from the blank were mostly more negative than the measured ones. This layer's mean shift is negative from the blank and positive from the stack with no layer, so the calculation doesn't show which way it moves a threshold.", "threshold_shift_of_all_cells_V": {"mean": -0.155, "standard_error": 0.074, "cells": 128, "mean_from_the_stack_with_no_layer": 0.11}, "r2SCAN": {"vacuum_step_hafnia_less_silica_eV": -2.486, "slab_gap_eV": 3.229, "highest_filled_state_shares": {"Si": 0.04, "O": 0.94, "Hf": 0.0, "Mg": 0.01, "Zr": 0.0}, "lowest_empty_state_shares": {"Si": 0.0, "O": 0.4, "Hf": 0.6, "Mg": 0.0, "Zr": 0.0}, "threshold_shift_V": 0.633, "largest_force_left_eV_per_angstrom": 0.093, "dopants": {"Mg": {"effective_coordination_number": 4.26, "oxygen_bond_angstrom": 2.004, "share_of_its_oxygens_on_Si": 0.57, "share_of_its_oxygens_on_Hf": 0.48}, "Zr": {"effective_coordination_number": 5.18, "oxygen_bond_angstrom": 2.101, "share_of_its_oxygens_on_Si": 0.5, "share_of_its_oxygens_on_Hf": 0.3}}, "Si_O_Si_bridges": 41, "oxygens_on_one_Si": 14, "O_O_bonds": 0}, "structure_from_the_learned_potentials": {"cell_angstrom": [10.5, 10.5, 28.0], "elements": "Si Si Si O O O O O Si O O O O O O O O O Si O Si O O O Si O O O O O Si O Si O O Si Si O Si Si Si O O O Si O O O Si O O Si O Si Si O O O O O O O O Si O O O Si Si O Si Si Hf O O Hf Hf O Hf O O O O O O Hf O Hf O Hf Hf O O Hf Hf O O O O Hf O O Hf O O O O Hf Hf Hf O Hf O O O O O Hf O O O O O Hf O Hf Hf O Hf O O O Hf O Hf O O O O O Hf O O O O O Mg O O O O O O Mg Zr O O Mg Mg Mg Zr Mg", "tags": "101000110010010110110100101010110101100011110110011011010001100101011000122122212221121222221212122211121121112211112121112121221111222221211121111111111111111111", "positions_angstrom": [[5.018, 9.374, 10.565], [5.356, 6.507, 5.818], [5.497, 1.66, 9.213], [4.18, 5.397, 5.657], [1.628, 4.806, 5.585], [1.114, 8.47, 7.752], [5.038, 2.698, 10.382], [5.788, 4.995, 11.9], [8.049, 5.33, 6.03], [6.78, 2.412, 8.483], [10.092, 2.06, 12.625], [6.089, 2.103, 5.966], [2.906, 4.525, 7.881], [4.859, 3.204, 14.088], [0.042, 10.028, 5.953], [8.194, 3.494, 11.575], [7.992, 6.251, 12.082], [6.75, 5.894, 5.225], [2.981, 5.588, 9.105], [5.135, 8.79, 12.088], [1.043, 8.726, 6.16], [5.572, 8.126, 9.665], [2.514, 9.02, 5.601], [9.442, 9.755, 8.286], [0.488, 1.8, 9.483], [4.476, 9.098, 7.504], [3.454, 9.584, 10.177], [7.927, 3.803, 6.538], [2.251, 9.618, 12.457], [8.487, 1.21, 6.735], [8.758, 5.005, 11.296], [1.478, 0.778, 10.312], [0.017, 8.71, 8.91], [7.065, 6.455, 14.609], [3.513, 2.834, 5.944], [10.068, 1.492, 14.142], [8.836, 2.001, 11.547], [0.571, 7.324, 5.499], [4.574, 1.642, 6.317], [4.758, 7.742, 8.338], [5.057, 1.758, 14.804], [9.465, 1.586, 10.12], [5.741, 0.255, 10.036], [6.25, 0.808, 14.223], [0.358, 5.767, 5.938], [1.027, 3.234, 9.742], [0.864, 8.857, 10.3], [5.62, 6.753, 7.401], [9.351, 6.058, 8.464], [3.383, 3.957, 12.039], [8.776, 5.115, 9.643], [4.083, 9.208, 5.923], [4.341, 5.135, 9.841], [3.671, 4.294, 13.685], [9.804, 0.37, 7.157], [9.734, 7.368, 9.354], [4.896, 7.964, 5.199], [0.142, 5.61, 7.559], [4.504, 1.344, 7.922], [7.779, 0.877, 12.069], [10.291, 5.162, 11.8], [0.369, 1.413, 7.862], [4.37, 0.25, 5.499], [4.734, 4.157, 11.04], [9.456, 5.36, 5.203], [1.841, 5.802, 10.204], [3.315, 7.041, 8.504], [2.043, 9.894, 10.895], [7.547, 0.074, 13.498], [8.207, 6.273, 7.35], [3.06, 4.377, 6.258], [7.349, 2.369, 6.947], [6.145, 7.552, 16.319], [9.884, 5.306, 22.745], [6.388, 8.113, 22.8], [7.969, 10.44, 18.535], [1.138, 9.264, 22.369], [9.886, 0.056, 22.746], [8.135, 4.013, 22.374], [3.723, 10.234, 17.053], [1.136, 7.794, 20.979], [1.134, 5.269, 20.787], [2.885, 5.306, 22.741], [8.427, 3.948, 17.313], [8.374, 1.079, 17.062], [2.886, 1.43, 21.271], [1.217, 6.707, 17.111], [8.138, 9.263, 22.374], [6.383, 2.863, 22.801], [6.385, 1.427, 21.276], [1.136, 4.014, 22.369], [8.134, 2.542, 20.987], [3.366, 4.084, 18.325], [2.887, 6.68, 21.271], [7.912, 5.323, 18.662], [4.644, 0.019, 20.788], [9.803, 8.427, 15.279], [2.887, 8.116, 22.796], [4.641, 5.27, 20.789], [4.636, 4.013, 22.371], [2.875, 6.483, 19.138], [0.073, 7.778, 12.735], [1.37, 0.207, 18.716], [8.137, 7.793, 20.985], [8.1, 6.727, 17.088], [9.888, 6.101, 19.029], [8.135, 5.266, 20.791], [2.299, 0.386, 15.727], [9.889, 7.75, 17.097], [2.623, 8.174, 17.15], [4.639, 7.794, 20.983], [9.884, 1.427, 21.274], [3.131, 1.286, 19.15], [10.023, 1.291, 19.112], [6.064, 3.992, 18.796], [6.496, 9.246, 17.789], [8.135, 0.017, 20.791], [4.743, 2.576, 18.309], [6.385, 5.304, 22.748], [9.306, 9.007, 18.482], [5.042, 2.093, 16.416], [4.24, 5.817, 13.77], [1.134, 0.019, 20.787], [9.82, 2.414, 17.249], [9.889, 8.115, 22.797], [4.678, 9.782, 18.727], [4.64, 9.264, 22.372], [1.134, 2.542, 20.98], [1.311, 5.266, 18.629], [2.453, 8.895, 15.164], [6.076, 1.034, 19.076], [0.625, 4.04, 17.313], [6.387, 6.677, 21.275], [4.637, 2.544, 20.981], [9.885, 6.678, 21.273], [6.386, 0.054, 22.75], [2.887, 0.056, 22.74], [6.43, 6.586, 19.238], [2.884, 2.866, 22.795], [8.799, 0.561, 14.4], [4.715, 5.662, 18.547], [9.648, 5.662, 14.922], [9.886, 2.865, 22.798], [1.266, 1.468, 17.092], [2.278, 4.093, 14.414], [0.826, 0.504, 14.374], [0.639, 4.458, 15.283], [7.615, 8.961, 13.423], [10.086, 2.705, 15.214], [2.739, 9.114, 19.05], [5.157, 8.161, 14.755], [3.758, 0.818, 14.44], [5.666, 5.666, 16.761], [0.527, 6.92, 11.091], [5.852, 6.765, 13.019], [1.014, 9.423, 17.196], [4.532, 7.74, 17.672], [0.896, 9.064, 13.865], [3.951, 9.334, 13.658], [1.426, 4.182, 11.294], [9.026, 7.22, 13.754], [7.958, 5.101, 15.726]]}, "structure_after_r2SCAN": {"cell_angstrom": [10.5, 10.5, 28.0], "elements": "Si Si Si O O O O O Si O O O O O O O O O Si O Si O O O Si O O O O O Si O Si O O Si Si O Si Si Si O O O Si O O O Si O O Si O Si Si O O O O O O O O Si O O O Si Si O Si Si Hf O O Hf Hf O Hf O O O O O O Hf O Hf O Hf Hf O O Hf Hf O O O O Hf O O Hf O O O O Hf Hf Hf O Hf O O O O O Hf O O O O O Hf O Hf Hf O Hf O O O Hf O Hf O O O O O Hf O O O O O Mg O O O O O O Mg Zr O O Mg Mg Mg Zr Mg", "tags": "101000110010010110110100101010110101100011110110011011010001100101011000122122212221121222221212122211121121112211112121112121221111222221211121111111111111111111", "positions_angstrom": [[5.046, 9.397, 10.518], [5.356, 6.507, 5.818], [5.504, 1.664, 9.195], [4.18, 5.397, 5.657], [1.628, 4.806, 5.585], [1.114, 8.47, 7.752], [5.063, 2.692, 10.383], [5.831, 5.03, 11.853], [8.049, 5.33, 6.03], [6.78, 2.412, 8.483], [10.138, 2.127, 12.536], [6.089, 2.103, 5.966], [2.906, 4.525, 7.881], [4.932, 3.299, 14.03], [0.042, 10.028, 5.953], [8.2, 3.541, 11.58], [8.014, 6.313, 12.028], [6.75, 5.894, 5.225], [3.018, 5.579, 9.096], [5.174, 8.825, 12.044], [1.043, 8.726, 6.16], [5.586, 8.123, 9.657], [2.514, 9.02, 5.601], [9.442, 9.755, 8.286], [0.502, 1.837, 9.45], [4.476, 9.098, 7.504], [3.485, 9.612, 10.12], [7.927, 3.803, 6.538], [2.306, 9.668, 12.394], [8.487, 1.21, 6.735], [8.778, 5.044, 11.277], [1.481, 0.804, 10.283], [0.017, 8.71, 8.91], [7.118, 6.556, 14.515], [3.513, 2.834, 5.944], [10.12, 1.571, 14.051], [8.859, 2.06, 11.484], [0.571, 7.324, 5.499], [4.574, 1.642, 6.317], [4.758, 7.742, 8.338], [5.122, 1.844, 14.72], [9.469, 1.646, 10.059], [5.78, 0.264, 10.01], [6.302, 0.885, 14.14], [0.358, 5.767, 5.938], [1.053, 3.263, 9.726], [0.897, 8.872, 10.274], [5.62, 6.753, 7.401], [9.351, 6.058, 8.464], [3.436, 3.991, 11.989], [8.78, 5.109, 9.631], [4.083, 9.208, 5.923], [4.409, 5.132, 9.779], [3.726, 4.359, 13.611], [9.804, 0.37, 7.157], [9.752, 7.362, 9.361], [4.896, 7.964, 5.199], [0.142, 5.61, 7.559], [4.504, 1.344, 7.922], [7.822, 0.916, 11.994], [10.309, 5.194, 11.784], [0.369, 1.413, 7.862], [4.37, 0.25, 5.499], [4.786, 4.174, 10.993], [9.456, 5.36, 5.203], [1.916, 5.79, 10.237], [3.315, 7.041, 8.504], [2.073, 9.926, 10.832], [7.6, 0.15, 13.43], [8.207, 6.273, 7.35], [3.06, 4.377, 6.258], [7.349, 2.369, 6.947], [6.263, 7.678, 16.203], [10.004, 5.397, 22.623], [6.507, 8.204, 22.678], [8.075, 10.552, 18.409], [1.257, 9.355, 22.247], [10.006, 0.147, 22.624], [8.255, 4.104, 22.252], [3.8, 10.323, 16.928], [1.256, 7.885, 20.857], [1.254, 5.361, 20.665], [3.004, 5.397, 22.618], [8.539, 4.061, 17.224], [8.479, 1.197, 16.949], [3.006, 1.522, 21.148], [1.35, 6.812, 16.993], [8.258, 9.354, 22.252], [6.503, 2.954, 22.679], [6.505, 1.518, 21.154], [1.255, 4.105, 22.246], [8.253, 2.634, 20.865], [3.486, 4.19, 18.188], [3.006, 6.771, 21.148], [8.03, 5.456, 18.541], [4.764, 0.11, 20.666], [9.888, 8.506, 15.19], [3.007, 8.207, 22.674], [4.761, 5.362, 20.667], [4.756, 4.105, 22.249], [2.997, 6.581, 19.033], [0.111, 7.837, 12.656], [1.481, 0.301, 18.595], [8.256, 7.884, 20.862], [8.221, 6.856, 16.989], [10.014, 6.223, 18.92], [8.255, 5.358, 20.668], [2.347, 0.475, 15.611], [10.015, 7.85, 16.996], [2.758, 8.276, 16.999], [4.758, 7.886, 20.86], [10.003, 1.519, 21.151], [3.253, 1.382, 19.032], [10.134, 1.406, 19.003], [6.177, 4.095, 18.7], [6.605, 9.364, 17.647], [8.255, 0.109, 20.669], [4.862, 2.688, 18.206], [6.505, 5.395, 22.626], [9.433, 9.143, 18.357], [5.158, 2.165, 16.33], [4.276, 5.89, 13.701], [1.254, 0.11, 20.664], [9.926, 2.525, 17.153], [10.009, 8.207, 22.675], [4.775, 9.897, 18.591], [4.759, 9.355, 22.249], [1.253, 2.634, 20.857], [1.439, 5.376, 18.502], [2.529, 8.985, 15.042], [6.197, 1.138, 18.969], [0.72, 4.158, 17.206], [6.507, 6.769, 21.152], [4.756, 2.636, 20.859], [10.005, 6.77, 21.15], [6.506, 0.145, 22.627], [3.007, 0.148, 22.617], [6.541, 6.7, 19.128], [3.004, 2.957, 22.672], [8.838, 0.67, 14.329], [4.838, 5.765, 18.427], [9.682, 5.746, 14.842], [10.006, 2.957, 22.676], [1.365, 1.574, 16.991], [2.333, 4.141, 14.337], [0.871, 0.576, 14.274], [0.686, 4.559, 15.169], [7.682, 9.037, 13.389], [10.164, 2.788, 15.118], [2.862, 9.211, 18.924], [5.207, 8.243, 14.684], [3.812, 0.931, 14.35], [5.856, 5.758, 16.673], [0.598, 6.927, 11.053], [5.889, 6.814, 12.923], [1.138, 9.522, 17.075], [4.649, 7.824, 17.555], [0.96, 9.119, 13.768], [4.004, 9.406, 13.577], [1.445, 4.178, 11.295], [9.066, 7.302, 13.677], [7.981, 5.188, 15.639]]}, "run_times": ["melt and quench of 2 cells with the learned potential PET-MAD, 64 runs (162 atoms): 2,016 to 4,498 s each on 4 vCPUs (AMD EPYC, Intel Xeon).", "r²SCAN relaxation, 128 runs (162 atoms): 100 to 1,011 s each on 16 vCPUs (AMD EPYC, Intel Xeon).", "HSE06 single point, 4 runs (162 atoms): 415 to 846 s each on 16 vCPUs (AMD EPYC, Intel Xeon)."]}